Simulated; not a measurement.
{"fragment": "CH2N(CH)CHC", "formula": "C4H4N", "face": "δ-Ni₂Si(100)", "about": "Part of a network of reactions for the thermal atomic layer deposition of Ni2Si on itself. The slab was cut from the crystal at rev-vdW-DF2's lattice (a = 5.016, b = 3.715, c = 7.040 Å), and is 6.9 Å thick, with its lowest 44% of atoms held and Ni outermost. In rev-vdW-DF2 it had the lowest surface energy, by only 1 to 3%, of 57 endings of 9 low-index faces that aren't polar, each in its smallest cell, at chemical potentials midway between those of the film's equilibria with its two neighbouring solids. In rev-vdW-DF2's tests of this slab with Cl, CO and an adatom, a finer k-mesh than the energies' moved an energy of adsorption by up to 0.007 eV (0.5%), a wider cell (where the site was the same) by 0.009 eV (0.7%), and more held layers by 0.07 eV (5.0%), where the percentages are of those energies' mean size. The film is taken to be this form of the crystal, though it may grow in another, or be amorphous.", "method": "Plane-wave PAW DFT. rev-vdW-DF2 made the structures and vibrations, from starts that learned potentials proposed, and r²SCAN+rVV10, optB88-vdW and RPBE are single points on those structures. optB88-vdW is close kin to rev-vdW-DF2, so their agreement shows little, and RPBE has no dispersion, so it binds large fragments too weakly. A star marks what is adsorbed. Each fragment is alone in its cell on a clean face, where a film that grows is crowded and rough. Energies are electronic, with no zero-point energy unless they say so. The slab is Ni48Si24, with its lowest 32 atoms held, in a cell of 1.05 nm² by 22.5 Å, with a dipole correction. Its k-mesh is 2×2 shifted for structures and 3×3 for energies, which are extrapolated from a Gaussian smearing of 0.2 eV. Each energy had a search for lower electronic states. rev-vdW-DF2's also tested for a magnet, and the other methods have spin only where it found one. Free molecules and solids were relaxed in rev-vdW-DF2 too, in cells and meshes of their own, and each method has one cutoff for them and the slab. Atoms count as bonded within 1.22 times the sum of their covalent radii plus 0.1 Å, and hollows of different stacking aren't told apart. Wavenumbers are with the slab held still, so by the reduced mass the stretch of a bond to one of its atoms is too low, by up to about half where that atom is much the lighter.", "search": "The learned potential PET-MAD relaxed 112 starts, which were made by docking it at random sites. It then tried 96 changes to the lowest. Another learned potential relaxed 144 more starts. DFT relaxed 5 of the proposed structures.", "known_errors": ["Against 9 binding energies of H, O and small molecules on Ru, Rh and Ir, derived from measurements, the mean absolute error was 0.33 eV (29% of the mean size) in rev-vdW-DF2, 0.49 (43%) in r²SCAN+rVV10, 0.33 (29%) in optB88-vdW and 0.29 (25%) in RPBE. In rev-vdW-DF2, all of them were too strong. RPBE's error is mostly that of NH₃ and two alkanes, which it binds too weakly or not at all. In rev-vdW-DF2, 7 differences between them of over 0.2 eV (0.61 on average) were 25% off, and 100% had the right sign. So rev-vdW-DF2 missed our pass mark (0.2 eV and 25%, with differences under 50% off and 85% right in sign). Trends between faces are barely tested. No measured case had a halogen, a precursor or a large ligand, or was on Mo or a compound.", "A random 75 early fragments were searched again, about three times as hard and from another seed. In rev-vdW-DF2 that found a state over 0.1 eV lower (3% of a mean formation energy) in 6 of them, by at most 0.8 eV. The larger ones among them had had about 50 to 65 starts on PET-MAD, where later ones have 112."], "first_starts_that_became_something_else_on_PET-MAD": {"cyclo[CH2CHN(CHC)]*": 3, "cyclo[CCHN(CH2)CH]*": 2, "CH2N(CH)CCH*": 1, "cyclo[CCH2N(CH)CH]*": 1}, "formation_energy_eV": {"reaction": "4 CH4(g) + NH3(g) → CH2N(CH)CHC* + 7.5 H2(g)", "rev-vdW-DF2": 6.33, "r²SCAN+rVV10": 6.99, "optB88-vdW": 6.33, "RPBE": 8.1, "range": "1.77 eV, 26% of their mean size (0.66 eV without RPBE)", "signs": "agree"}, "in_rev-vdW-DF2": {"bonded": "C to 2 Ni and 1 Si; C to 1 Ni (×2); C to 2 Ni", "bonds_to_the_slab_Å": {"C1–Si(s)": [1.83], "C1–Ni(s)": [1.89, 2.02], "C2–Ni(s)": [2.35], "C5–Ni(s)": [1.94, 1.98], "C7–Ni(s)": [2.06]}, "own_bonds_Å": {"C1–C2": 1.4, "C2–H3": 1.09, "C2–N4": 1.37, "N4–C5": 1.46, "C5–H6": 1.11, "N4–C7": 1.42, "C7–H8": 1.1, "C7–H9": 1.1}, "bader_charge_e": -1.3, "bader_charges_e": {"C1": -1.0, "C2": 0.4, "H3": 0.07, "N4": -1.07, "C5": -0.07, "H6": 0.07, "C7": 0.23, "H8": 0.03, "H9": 0.04}, "work_function_eV": {"clean": 4.95, "with_it": 4.56}, "d_band_centre_of_the_bonded_atoms_when_clean_eV": -1.48, "largest_move_of_a_slab_atom_Å": 0.6, "wavenumbers_cm-1": "138 194 267 312 365 396 413 438 519 533 572 668 723 801 859 951 1030 1090 1161 1237 1296 1397 1417 2915 2969 3047 3054", "poses_and_their_eV_above_it_on_the_structures_mesh": [["C to 2 Ni and 1 Si; C to 1 Ni (×2); C to 2 Ni", 0.0], ["C to 3 Ni and 1 Si; C to 1 Ni and 1 Si; C to 1 Ni", 0.06], ["C to 2 Ni and 1 Si; C to 1 Ni; C to 1 Ni and 1 Si", 0.13], ["C to 2 Ni and 1 Si; C to 1 Ni (×2); N to 1 Ni; C to 2 Ni", 0.28], ["C to 2 Ni and 1 Si; C to 1 Ni (×2); N to 1 Ni; C to 1 Ni and 1 Si", 0.29]], "structure_Å": "C1 0.00 0.00 1.00; C2 -0.11 1.24 1.64; H3 0.70 1.78 2.15; N4 -1.38 1.77 1.72; C5 -2.42 0.88 1.22; H6 -2.87 0.29 2.04; C7 -1.60 3.17 1.63; H8 -0.70 3.73 1.93; H9 -2.51 3.48 2.16; Si(s) 0.87 -1.19 -0.08; Ni(s) 0.49 1.09 -0.63; Ni(s) -1.58 -0.52 0.10; Ni(s) -3.76 1.62 0.04; Ni(s) -2.13 3.59 -0.31"}, "run_times": ["a search for a fragment's poses with the learned potential PET-MAD (81 atoms): 587 s on 16 vCPUs (Intel Xeon).", "relaxations with a learned potential, and not DFT (81 atoms): 24 s on one shared H100.", "rev-vdW-DF2 relaxation of a slab, 6 runs (72 to 81 atoms): 23 to 155 s each on 16 vCPUs (AMD EPYC, Intel Xeon).", "rev-vdW-DF2 single point on a slab, with a search for lower electronic states, 4 runs (72 to 81 atoms): 21 to 377 s each on 16 vCPUs (AMD EPYC, Intel Xeon).", "r²SCAN+rVV10 single point on a slab, with a search for lower electronic states, 2 runs (72 to 81 atoms): 89 to 150 s each on 16 vCPUs (AMD EPYC).", "optB88-vdW single point on a slab, with a search for lower electronic states, 2 runs (72 to 81 atoms): 32 to 144 s each on 16 vCPUs (AMD EPYC, Intel Xeon).", "RPBE single point on a slab, with a search for lower electronic states, 2 runs (72 to 81 atoms): 26 to 31 s each on 16 vCPUs (AMD EPYC).", "rev-vdW-DF2 force constants of an adsorbate by finite differences in the DFT code, 2 runs (81 atoms): 437 to 722 s each on 16 vCPUs (AMD EPYC)."]}